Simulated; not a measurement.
{"formula": "RbNa2TmF6", "space_group": "R3", "property": "point defect", "of": {"defect": "interstitial F"}, "method": {"name": "HSE06 supercell at one k-point, with the atoms held where r²SCAN left them after a search in PBEsol, and corrected for its size", "program": "VASP 6.6.1, with our DFT code for the band gap and the permittivities, and pydefect 0.10.1 for the correction"}, "notes": ["Charges from +1 to −1 were calculated, in a supercell of 60 atoms whose images lie 10.5 Å apart. There, at one mean-value k-point, away from Γ, VASP relaxed eleven defect structures with PBEsol, and then, with r²SCAN, the best at each charge that the defect held. A relaxation stops, often at its first step in the second functional, once it is predicted to gain under 4 meV more in the first or 8 meV in the second, and that gain is counted. One that runs out of steps may have up to 50 meV left. The size correction (after Kumagai and Oba) uses a static permittivity of 4.9 to 5.9 by axis.", "Each charge's spin was chosen at a k-point that splits degenerate levels, and in PBEsol unless another came close there, so a higher one may be the true one. Only its likeliest places were calculated, so a lower one may have been missed. Only the nearest neighbours are listed, so longer bonds may be left out.", "The remaining notes are on the crystal's structure and ground state.", "Tm is calculated as trivalent, with its 4f electrons held in the core, so their moment and levels are left out. Its PAW file is pslibrary's, regenerated with an added f projector that was set by agreement with VASP.", "Tm's empty 4f level may really lie below the conduction band, and narrow the gap.", "The gap in r²SCAN is usually too narrow, unless a real 4f level lies inside it."], "caution": "Some of these results are doubtful; see the notes after them.", "values": {"host_band_gap_eV": 8.53, "stable_charges": [1, 0, -1], "transition_levels": [{"charges": "+1/0", "above_valence_band_eV": 0.26, "below_conduction_band_eV": 8.26}, {"charges": "0/-1", "above_valence_band_eV": 2.24, "below_conduction_band_eV": 6.29}]}, "structure": {"cell": {"a": 5.939, "c": 15.835}, "sites": [["Rb", "3a", 0, 0, 0], ["Na", "3a", 0, 0, 0.2176], ["Na", "3a", 0, 0, 0.7309], ["Tm", "3a", 0, 0, 0.5267], ["F", "9b", 0.0112, 0.3436, 0.1335], ["F", "9b", 0.1182, 0.7482, 0.2845]], "relaxed_in": "r²SCAN", "starting_structure": "a calculated one from the Alexandria database"}, "ground_state": {"method": "r²SCAN", "program": "our DFT code", "energy_above_hull_meV_per_atom": 58, "magnetic_order_without_4f_moments": "none"}, "notes_on_the_results": {"notes": ["VASP then ran HSE06 on three of the defect's structures and on the perfect cell, with the atoms held. Those are the states that were stable in r²SCAN or might become so, and the hybrid hasn't tested any other charge. The valence-band top is the perfect cell's highest level, moved by r²SCAN's step from its k-point to the true top, and the gap of 8.5 eV is HSE06's by our DFT code. The 4f electrons of Tm are held in the core, so any band edge, level or trapping that they would bring is left out.", "As the Fermi level rises through the gap, the defect's charge goes from +1 to 0, then −1. (+1/0) lies 0.26 eV above the valence-band top and 8.26 eV below the conduction-band bottom. (0/−1) lies 2.24 eV above the valence-band top and 6.29 eV below the conduction-band bottom.", "Counting from the valence-band top, the study from r²SCAN's energies, in the same gap, has (+1/0) at 0.48 eV; (0/−1) at 2.31 eV.", "At a charge of −1, it has 1 Tm at 2.17 Å, 2 Na at 2.20 to 2.23 Å, 2 F at 2.57 to 2.62 Å and 1 Rb at 2.93 Å, and one F atom has moved 0.9 Å away from it. At a charge of 0, with one unpaired electron and 94% of the atoms' spin on two F, it has 1 F at 1.98 Å, 1 Na at 2.22 Å and 1 Tm at 2.29 Å, and one F atom has moved 0.8 Å away from it. At a charge of +1, it has 2 F at 1.68 to 1.79 Å.", "At a charge of +1, HSE06 leaves a force of 1.1 eV/Å, net of any in the perfect cell, on an atom, so that state might gain up to some tenths of an eV by relaxing.", "In the study in r²SCAN, the last hole at a charge of +1 is bound hardly more deeply, if at all, than one that traps itself in the perfect crystal, which gains 1.99 eV with its self-interaction avoided. So it may belong or pass to the host, and that charge may not be stable. HSE06 often makes so wide a gap too narrow, by a few tenths of an eV or, in the widest, by over 2 eV, so levels may lie further from one edge or both than is given, and one just inside the true gap may be missed."], "on_the_method": {"known_error": "This sort of defect wasn't checked systematically, but donors' levels deeper than 0.1 eV were 0.3 eV from measured ones on average, and anion vacancies' 0.5 eV."}}, "run_times": {"this_property": ["Our DFT code, r²SCAN single point (10 atoms, 4×4×4 k-mesh): 9 s on 4 vCPUs (Intel Xeon).", "Our DFT code, HSE06 single point with band energies (10 atoms, 50 k-points, bands at 1 k-point): 34 s on 16 vCPUs (Intel Xeon).", "Our DFT code, r²SCAN single point with band energies (10 atoms, 5×5×5 k-mesh, bands at 4 k-points): 14 s on 4 vCPUs (Intel Xeon).", "Our DFT code, r²SCAN DFPT Γ-point phonons, permittivity and Born charges with their ground state (10 atoms, 4×4×4 k-mesh): 2.7 min on 16 vCPUs (Intel Xeon).", "pydefect, finite-size charge corrections, 14 runs: 2 to 3 s each on 4 vCPUs, summing to 30 s.", "Its runs, timed or not, include those on the perfect crystal, and the semilocal search for the defect's structures."]}}